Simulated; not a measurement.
{"material": "amorphous SiO₂/largely crystalline HfO₂ with an oxide layer of 50% Tm and 50% Zr", "family": "dipole layers between amorphous silica and largely crystalline hafnia", "design": {"dopant": "Tm", "codopant": "Zr", "share": 50}, "added_cations_1e14_per_cm2": {"Tm": 3.63, "Zr": 3.63}, "method": "Learned potentials made this structure. NEP89 quenched the two films, and PET-MAD relaxed them, and then, with every mass set to 25 u, melted the middle of the stack at 5000 K, held it at 3200 K for 4.5 ps, cooled it to 1400 K in 9 ps and then to 100 K, and relaxed it. r²SCAN in our DFT code at 500 eV (PAW, Γ point, dipole correction) then relaxed it for up to 12 steps, towards 0.12 eV/Å. Atoms tagged 0 stayed where the potentials put them, and those tagged 2 moved as one body. The undoped stacks' and crystalline oxides' values were calculated beforehand in our DFT code, with the same PAW files. A threshold shift is the vacuum step of a blank, which is the same stack with a layer of HfO₂, less this stack's. The learned potential is poor for open 4f shells, so it melted Lu in place of Tm, and only the DFT relaxation tells the two apart. There Tm is trivalent, with its 4f electrons held in the core, so their levels are left out of the gap.", "check_against_measurements": "This method missed its check: for six elements, differences between mean shifts were 0.32 V off, where 0.25 was allowed and predicting no change gives 0.44. That supports a large change's direction, and not its size. The other quantities are unchecked. No measured shift was compared for Tm. No measured shift was compared for Zr.", "limits": "There is no silicon channel, gate metal or fixed charge, and the layer was put at the interface by hand. The potentials have no explicit long-range electrostatics. PET-MAD's energies favour large dipoles more than r²SCAN's do, so it probably exaggerates differences between layers. The slab's free faces can set its gap. The melt's height is fixed by an assumed volume for each oxide, which the added thickness mostly repeats.", "note": "This is one small glass. Its step scatters from glass to glass by 0.6 to 1.2 V, depending on the layer, so only the mean of many is a prediction. A state's shares are as our DFT code divides it among the atoms, and another division would give other shares.", "caution": "Some of these results are doubtful; see the notes after them.", "zero_of_the_shifts": "The blank only adds HfO₂ to HfO₂, which should shift nothing, yet its vacuum step lies 0.26 ± 0.05 V from that of the stack with no layer, for an unknown cause. So the zero of these shifts is unsure by about that much, and those from the blank were mostly more negative than the measured ones. This layer's mean shift is negative from the blank and positive from the stack with no layer, so the calculation doesn't show which way it moves a threshold.", "threshold_shift_of_all_cells_V": {"mean": -0.135, "standard_error": 0.071, "cells": 128, "mean_from_the_stack_with_no_layer": 0.13}, "r2SCAN": {"vacuum_step_hafnia_less_silica_eV": -0.797, "slab_gap_eV": 4.008, "highest_filled_state_shares": {"O": 0.95, "Si": 0.0, "Hf": 0.04, "Tm": 0.0, "Zr": 0.0}, "lowest_empty_state_shares": {"O": 0.36, "Si": 0.0, "Hf": 0.23, "Tm": 0.08, "Zr": 0.33}, "threshold_shift_V": -0.631, "largest_force_left_eV_per_angstrom": 0.109, "dopants": {"Tm": {"effective_coordination_number": 5.33, "oxygen_bond_angstrom": 2.222, "share_of_its_oxygens_on_Si": 0.55, "share_of_its_oxygens_on_Hf": 0.7}, "Zr": {"effective_coordination_number": 5.32, "oxygen_bond_angstrom": 2.095, "share_of_its_oxygens_on_Si": 0.16, "share_of_its_oxygens_on_Hf": 0.79}}, "Si_O_Si_bridges": 40, "oxygens_on_one_Si": 16, "O_O_bonds": 0}, "structure_from_the_learned_potentials": {"cell_angstrom": [10.5, 10.5, 29.0], "elements": "O Si Si Si O O O Si O O O Si Si O Si O Si Si Si O Si O O Si O O O Si Si O O O O O Si O O Si O O Si O O O O Si O O Si O O O O Si O Si O O O Si Si O O Si O O O O O O O O O O O O O O O Hf O O O Hf O O O Hf O O Hf O Hf O O O O Hf O O O Hf O O Hf O O Hf Hf Hf O O O Hf O Hf O O O O O Hf Hf Hf Hf O O O Hf Hf O O Hf O O O Hf Hf Hf O Hf O O O O Tm Tm O O Zr Zr O O O Zr O O O Zr Tm O O O Tm O O", "tags": "0011110000011011100100011010011000111010011111001101010011111000110111101221211111121212122121112112222112212112212122121212211112221222112122211111111111111111111111", "positions_angstrom": [[3.377, 3.662, 5.851], [4.443, 4.417, 6.835], [7.217, 6.645, 9.02], [4.711, 0.992, 15.961], [5.423, 8.706, 12.838], [9.449, 1.328, 15.47], [4.053, 10.207, 8.3], [3.452, 9.07, 7.297], [10.32, 10.194, 5.665], [0.429, 7.787, 6.948], [9.6, 4.135, 7.163], [4.905, 7.542, 13.811], [5.034, 0.324, 9.417], [0.727, 4.237, 5.208], [3.667, 1.252, 11.727], [5.351, 1.948, 9.348], [1.209, 6.816, 11.177], [1.226, 7.245, 8.296], [0.24, 4.218, 8.281], [2.285, 1.658, 17.784], [5.361, 7.169, 6.78], [0.87, 9.965, 8.12], [9.397, 2.346, 5.174], [9.162, 1.966, 13.961], [0.55, 1.114, 10.208], [4.699, 8.564, 6.393], [9.048, 10.355, 9.277], [9.644, 3.925, 5.576], [10.428, 0.563, 8.795], [4.444, 6.356, 12.836], [8.097, 7.95, 9.52], [4.219, 6.012, 6.712], [7.773, 5.666, 7.807], [6.551, 6.678, 5.788], [0.764, 1.58, 11.769], [7.006, 5.737, 10.332], [10.136, 3.72, 9.64], [0.819, 9.331, 6.62], [3.57, 1.955, 15.288], [2.749, 7.837, 8.135], [1.814, 3.294, 6.054], [8.592, 4.098, 11.641], [0.991, 7.867, 12.395], [2.175, 0.972, 12.352], [4.931, 1.475, 12.758], [3.801, 5.157, 11.982], [6.019, 4.172, 6.442], [0.948, 5.666, 8.393], [7.83, 9.527, 9.915], [6.442, 10.067, 9.307], [9.992, 1.498, 7.542], [2.562, 5.932, 11.232], [1.41, 1.772, 5.644], [4.377, 3.226, 9.752], [2.364, 9.515, 6.169], [7.235, 5.285, 6.298], [8.113, 6.631, 12.54], [3.257, 2.414, 10.625], [0.9, 7.689, 9.839], [10.113, 4.194, 11.186], [7.491, 5.309, 11.868], [4.112, 3.984, 8.36], [5.928, 7.349, 8.307], [10.37, 1.303, 5.96], [0.689, 3.199, 11.875], [0.021, 5.735, 11.337], [1.483, 3.366, 7.652], [7.794, 9.72, 11.54], [4.272, 0.026, 10.827], [6.413, 4.604, 12.813], [4.665, 4.445, 10.8], [8.346, 4.826, 5.181], [0.009, 8.505, 19.286], [3.363, 5.298, 22.008], [10.362, 0.047, 22.005], [8.736, 1.115, 20.147], [6.862, 7.826, 21.818], [6.645, 5.383, 18.298], [6.761, 7.74, 17.27], [3.46, 7.528, 19.656], [2.432, 9.27, 19.147], [1.538, 1.255, 20.219], [7.569, 1.676, 13.647], [10.363, 3.824, 23.394], [3.085, 7.342, 17.622], [8.611, 2.531, 23.766], [10.242, 1.12, 18.021], [1.612, 1.161, 22.288], [5.043, 8.675, 19.028], [5.112, 7.783, 23.774], [3.363, 3.823, 23.391], [8.463, 6.106, 15.843], [5.114, 1.16, 22.288], [3.649, 7.998, 14.752], [1.678, 6.541, 20.122], [4.338, 0.176, 17.334], [3.361, 2.572, 21.805], [0.031, 2.485, 19.615], [4.94, 1.046, 20.105], [1.616, 4.971, 23.825], [3.362, 0.045, 22.002], [8.612, 6.416, 22.305], [1.612, 2.53, 23.759], [7.865, 9.326, 14.156], [2.872, 3.999, 15.036], [8.613, 10.227, 23.822], [10.363, 5.3, 22.013], [9.3, 9.928, 18.799], [10.362, 9.08, 23.401], [3.159, 0.591, 19.169], [5.153, 6.382, 20.19], [5.113, 2.529, 23.76], [10.355, 2.576, 21.807], [1.002, 1.169, 16.416], [5.113, 4.97, 23.824], [10.455, 5.705, 19.444], [10.354, 7.827, 21.819], [8.61, 7.784, 23.78], [1.026, 4.078, 19.234], [6.861, 2.574, 21.806], [1.18, 3.084, 15.717], [8.612, 1.164, 22.291], [6.804, 0.755, 19.5], [5.115, 6.412, 22.302], [6.864, 3.823, 23.393], [7.618, 9.283, 19.66], [0.222, 6.311, 17.552], [6.972, 2.693, 18.771], [6.415, 10.338, 13.2], [3.363, 9.079, 23.397], [6.865, 5.299, 22.01], [1.614, 10.226, 23.819], [7.223, 4.364, 19.913], [5.112, 10.226, 23.82], [1.61, 7.784, 23.772], [8.614, 4.972, 23.826], [6.707, 7.51, 19.335], [6.496, 5.557, 16.282], [6.863, 9.078, 23.4], [9.093, 3.985, 19.941], [1.613, 6.413, 22.302], [6.864, 0.046, 22.005], [3.36, 7.824, 21.817], [8.366, 6.335, 20.088], [7.298, 3.871, 15.657], [1.572, 7.66, 14.426], [9.178, 8.318, 12.664], [1.506, 5.577, 14.995], [9.526, 9.001, 17.035], [10.085, 4.695, 15.748], [7.929, 2.256, 16.837], [9.528, 3.542, 14.17], [5.982, 1.956, 16.12], [3.389, 4.032, 13.115], [1.119, 8.206, 17.68], [9.994, 7.885, 14.61], [1.499, 9.628, 16.193], [6.004, 7.175, 14.993], [8.32, 8.137, 15.737], [4.721, 8.592, 16.707], [10.089, 1.129, 12.845], [7.566, 0.388, 17.698], [5.293, 10.258, 15.031], [5.858, 3.137, 14.105], [9.418, 3.615, 17.259], [4.69, 4.655, 15.616]]}, "structure_after_r2SCAN": {"cell_angstrom": [10.5, 10.5, 29.0], "elements": "O Si Si Si O O O Si O O O Si Si O Si O Si Si Si O Si O O Si O O O Si Si O O O O O Si O O Si O O Si O O O O Si O O Si O O O O Si O Si O O O Si Si O O Si O O O O O O O O O O O O O O O Hf O O O Hf O O O Hf O O Hf O Hf O O O O Hf O O O Hf O O Hf O O Hf Hf Hf O O O Hf O Hf O O O O O Hf Hf Hf Hf O O O Hf Hf O O Hf O O O Hf Hf Hf O Hf O O O O Tm Tm O O Zr Zr O O O Zr O O O Zr Tm O O O Tm O O", "tags": "0011110000011011100100011010011000111010011111001101010011111000110111101221211111121212122121112112222112212112212122121212211112221222112122211111111111111111111111", "positions_angstrom": [[3.377, 3.662, 5.851], [4.443, 4.417, 6.835], [7.206, 6.632, 9.017], [4.653, 0.897, 15.833], [5.412, 8.63, 12.699], [9.329, 1.235, 15.337], [4.053, 10.207, 8.3], [3.452, 9.07, 7.297], [10.32, 10.194, 5.665], [0.429, 7.787, 6.948], [9.6, 4.135, 7.163], [4.891, 7.482, 13.686], [5.054, 0.3, 9.396], [0.727, 4.237, 5.208], [3.641, 1.207, 11.67], [5.37, 1.919, 9.331], [1.219, 6.785, 11.152], [1.226, 7.245, 8.296], [0.24, 4.218, 8.281], [2.141, 1.52, 17.596], [5.361, 7.169, 6.78], [0.87, 9.965, 8.12], [9.397, 2.346, 5.174], [9.076, 1.913, 13.846], [0.555, 1.131, 10.18], [4.699, 8.564, 6.393], [9.06, 10.333, 9.263], [9.644, 3.925, 5.576], [10.428, 0.563, 8.795], [4.398, 6.301, 12.729], [8.111, 7.927, 9.501], [4.219, 6.012, 6.712], [7.773, 5.666, 7.807], [6.551, 6.678, 5.788], [0.746, 1.581, 11.739], [6.95, 5.724, 10.313], [10.139, 3.726, 9.64], [0.819, 9.331, 6.62], [3.567, 1.906, 15.152], [2.749, 7.837, 8.135], [1.814, 3.294, 6.054], [8.556, 4.099, 11.586], [1.059, 7.838, 12.37], [2.151, 0.946, 12.307], [4.894, 1.438, 12.688], [3.759, 5.087, 11.917], [6.019, 4.172, 6.442], [0.948, 5.666, 8.393], [7.828, 9.507, 9.863], [6.454, 10.045, 9.233], [9.992, 1.498, 7.542], [2.53, 5.841, 11.128], [1.41, 1.772, 5.644], [4.376, 3.177, 9.721], [2.364, 9.515, 6.169], [7.235, 5.285, 6.298], [8.06, 6.632, 12.487], [3.233, 2.351, 10.548], [0.88, 7.683, 9.834], [10.089, 4.198, 11.183], [7.448, 5.296, 11.844], [4.112, 3.984, 8.36], [5.928, 7.349, 8.307], [10.37, 1.303, 5.96], [0.669, 3.198, 11.869], [-0.004, 5.742, 11.356], [1.483, 3.366, 7.652], [7.765, 9.705, 11.477], [4.283, -0.022, 10.797], [6.39, 4.594, 12.805], [4.671, 4.362, 10.787], [8.346, 4.826, 5.181], [-0.098, 8.456, 19.175], [3.184, 5.185, 21.828], [10.183, -0.066, 21.824], [8.551, 0.994, 19.973], [6.683, 7.712, 21.637], [6.515, 5.248, 18.167], [6.66, 7.6, 17.144], [3.319, 7.41, 19.477], [2.321, 9.17, 18.982], [1.348, 1.14, 20.035], [7.503, 1.628, 13.487], [10.184, 3.711, 23.213], [2.943, 7.244, 17.45], [8.432, 2.417, 23.584], [10.094, 0.984, 17.852], [1.433, 1.048, 22.107], [4.921, 8.556, 18.874], [4.933, 7.67, 23.593], [3.184, 3.71, 23.21], [8.398, 5.985, 15.733], [4.935, 1.047, 22.107], [3.634, 7.931, 14.624], [1.52, 6.448, 19.945], [4.261, 0.103, 17.212], [3.182, 2.458, 21.624], [-0.159, 2.38, 19.431], [4.774, 0.945, 19.944], [1.437, 4.857, 23.644], [3.183, -0.068, 21.821], [8.434, 6.303, 22.124], [1.433, 2.417, 23.578], [7.834, 9.276, 14.05], [2.79, 3.899, 14.962], [8.434, 10.114, 23.641], [10.184, 5.187, 21.832], [9.148, 9.817, 18.661], [10.183, 8.967, 23.22], [2.992, 0.502, 19.023], [4.982, 6.253, 20.017], [4.934, 2.416, 23.579], [10.176, 2.462, 21.626], [0.848, 1.027, 16.254], [4.934, 4.856, 23.643], [10.296, 5.569, 19.323], [10.175, 7.714, 21.638], [8.431, 7.671, 23.599], [0.889, 3.962, 19.157], [6.682, 2.46, 21.625], [1.096, 2.922, 15.547], [8.433, 1.05, 22.11], [6.617, 0.576, 19.313], [4.936, 6.299, 22.121], [6.685, 3.709, 23.212], [7.48, 9.14, 19.505], [0.088, 6.196, 17.448], [6.825, 2.539, 18.633], [6.38, 10.269, 13.108], [3.184, 8.965, 23.216], [6.686, 5.185, 21.829], [1.435, 10.112, 23.638], [7.036, 4.191, 19.768], [4.932, 10.112, 23.639], [1.431, 7.671, 23.591], [8.435, 4.858, 23.645], [6.571, 7.366, 19.196], [6.422, 5.454, 16.161], [6.684, 8.965, 23.219], [8.909, 3.864, 19.806], [1.434, 6.3, 22.121], [6.684, -0.068, 21.824], [3.181, 7.71, 21.636], [8.223, 6.222, 19.934], [7.234, 3.762, 15.595], [1.537, 7.593, 14.43], [9.192, 8.286, 12.558], [1.428, 5.47, 14.973], [9.411, 8.857, 16.917], [10.017, 4.598, 15.666], [7.837, 2.136, 16.744], [9.447, 3.478, 14.07], [5.946, 1.83, 15.972], [3.343, 3.969, 13.047], [0.965, 8.092, 17.575], [9.927, 7.772, 14.495], [1.382, 9.464, 16.02], [5.99, 7.103, 14.855], [8.225, 8.008, 15.585], [4.639, 8.51, 16.575], [10.052, 1.087, 12.762], [7.429, 0.244, 17.529], [5.216, 10.154, 14.911], [5.766, 3.068, 14.02], [9.377, 3.479, 17.179], [4.619, 4.578, 15.523]]}, "notes_on_the_results": {"known_limit": "Where our DFT code holds a lanthanide's 4f shell in the core, it uses pslibrary's PAW files with an added f projector. That projector was set by agreement with VASP, so a repeat in VASP isn't wholly independent. "}, "run_times": ["melt and quench of 2 cells with the learned potential PET-MAD, 64 runs (166 atoms): 2,627 to 6,850 s each on 4 vCPUs (AMD EPYC, Intel Xeon).", "r²SCAN relaxation in our DFT code, 128 runs (166 atoms): 137 to 1,995 s each on 16 vCPUs (AMD EPYC, Intel Xeon).", "HSE06 single point in our DFT code, 4 runs (166 atoms): 693 to 1,357 s each on 16 vCPUs (AMD EPYC, Intel Xeon)."]}